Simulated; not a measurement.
{"formula": "Dy3InN", "space_group": "Pm-3m", "property": "vacancy", "of": {"defect": "In vacancy", "charge": 0}, "method": {"name": "r²SCAN supercell, relaxed in a fixed cell", "program": "our DFT code", "known_error": "In 25 pure metals the vacancy's energy was 0.3 eV from the measured one on average and up to 1.1 eV off; no alloy or metallic compound was checked, and of magnetic compounds only two oxides, whose O vacancies were 0.3 and 0.9 eV too high."}, "notes": ["It is in a supercell of 50 atoms that repeats every 10.7 Å.", "Its cell was run without spin, so no moment was looked for.", "The 4f electrons of Dy are held in the core, so their moments are left out, and their number can't change beside a vacancy.", "In the compound the chemical potential of In is at most its element's, and wherever it is lower, the vacancy costs less by as much.", "The remaining notes are on the crystal's structure and ground state.", "Dy is calculated as trivalent, with its 4f electrons held in the core, so their moment and levels are left out. Its PAW file is pslibrary's, regenerated with an added f projector that was set by agreement with VASP."], "structure": {"cell": {"a": 4.791}, "sites": [["Dy", "3c", 0, 0.5, 0.5], ["In", "1a", 0, 0, 0], ["N", "1b", 0.5, 0.5, 0.5]], "relaxed_in": "r²SCAN", "starting_structure": "a measured one from the Crystallography Open Database"}, "values": {"formation_energy_with_its_atom_put_in_its_element_eV": 4.77, "the_same_with_no_atom_moved_eV": 4.79, "element_as": "tetragonal In (space group I4/mmm)", "change_of_net_moment_without_4f_moments_muB": null}, "ground_state": {"method": "r²SCAN", "program": "our DFT code", "energy_above_hull_meV_per_atom": 0, "magnetic_order_without_4f_moments": "none"}, "notes_on_the_results": {"notes": ["Relaxing moves the nearest atoms: 12 Dy by 0.02 Å outwards.", "A learned potential (PET-OMat) gave DFT its first guess, and found no other low minimum by pushing the atoms around this vacancy."]}, "run_times": {"this_property": ["The learned potential PET-OMat, relaxations of a supercell with a vacancy (49 atoms, 1 defect position): 27 s on 16 vCPUs (AMD EPYC).", "Our DFT code, r²SCAN relaxation in a fixed cell, 2 runs (18 k-points): 26 s (50 atoms, 3 steps) and 55 s (49 atoms, 4 steps) on 16 vCPUs (Intel Xeon).", "Our DFT code, r²SCAN single point, 3 runs: from 30 s (5 atoms, 1,500 k-points) to 2.5 min (49 atoms, 150 k-points) on 16 vCPUs (Intel Xeon), summing to 3.5 min.", "Our DFT code, r²SCAN single point (5 atoms, 180 k-points): 10 s on 4 vCPUs (Intel Xeon).", "Together these used 86 vCPU-minutes.", "Its runs, timed or not, include those on the perfect crystal, but not any shared ones behind its element's energy."]}}